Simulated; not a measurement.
{"formula": "NaHoSe2", "space_group": "R-3m", "property": "surface energy and band edges", "of": {"face": "(1 0 -1 1)", "termination": "half a plane of Na, with Se at 0.85 Å beneath it as cut"}, "method": {"name": "r²SCAN+rVV10 on a slab, with HSE06 for the band edges that are marked so", "program": "our DFT code", "known_error": "In our tests on ten faces, ionisation energies were on average 0.4 eV off in HSE06 and 0.8 in r²SCAN, and up to 1.1 and 1.7 too low (MgO), and seven faces' affinities 0.3 and 0.4 eV off on average, and up to 0.9 and 1.2; the surface energy is untested."}, "notes": ["The cut leaves half of one plane on each side, and a face that ends in a whole plane can have very different values.", "The cut breaks 10.6 Na–Se (2.99 Å) and 7.0 Ho–Se (2.84 Å) bonds per nm², for the two new faces together.", "The band edges leave out the 4f levels of Ho, which may really lie in the gap and set the ionisation energy or the affinity.", "The slab is bare and stoichiometric. A learned potential (PET-OMat) chose its cut and starting positions, from which r²SCAN+rVV10 relaxed it, with its middle held. A reconstruction may have been missed.", "The remaining notes are on the crystal's structure and ground state.", "Ho is calculated as trivalent, with its 4f electrons held in the core, so their moment and levels are left out. Its PAW file is pslibrary's, regenerated with an added f projector that was set by agreement with VASP.", "The gap in r²SCAN+rVV10 is usually too narrow, but the 4f levels that are left out, above all Pr's and Tb's, can really lie inside a wide gap, and make the real one narrower still."], "structure": {"cell": {"a": 4.085, "c": 20.578}, "sites": [["Na", "3a", 0, 0, 0], ["Ho", "3b", 0, 0, 0.5], ["Se", "6c", 0, 0, 0.2439]], "relaxed_in": "r²SCAN+rVV10", "starting_structure": "a calculated one from the Materials Project", "slab": {"atoms": 56, "thickness_A": 24.4, "surface_cell": {"a": 7.25, "b": 8.17, "gamma": 73.6}}}, "values": {"surface_energy_J_per_m2": 0.8, "ionisation_energy_eV": 5.2, "electron_affinity_eV": 3.0, "ionisation_energy_hse06_eV": 5.44, "electron_affinity_hse06_eV": 2.8, "gap_at_face_eV": 2.2, "tensile_surface_stress_averaged_over_directions_N_per_m": 0.2, "outer_atoms_move_out_from_slab_middle_A": {"Na": -0.22}}, "ground_state": {"method": "r²SCAN+rVV10", "program": "our DFT code", "energy_above_hull_meV_per_atom": 0, "magnetic_order_without_4f_moments": "none"}, "run_times": {"this_property": ["The learned potential PET-OMat, first guess at the structure, which DFT may not use (4 atoms): 10 s on 4 vCPUs (AMD EPYC).", "The learned potential PET-OMat, screening and relaxations of candidate slabs, 3 runs (at most 128 atoms): from 24 s (1 face) to 2.9 min (13 faces) on 16 vCPUs (AMD EPYC), summing to 4.1 min.", "Our DFT code, r²SCAN+rVV10 relaxation in a fixed cell, 6 runs (cell with vacuum): from 13 s (24 atoms, 12 k-points, 2 steps) to 43 s (56 atoms, 6 k-points, 4 steps) on 16 vCPUs (AMD EPYC), summing to 2.3 min.", "Our DFT code, r²SCAN+rVV10 single point, 7 runs: from 10 s (4 atoms, 135 k-points) to 29 s (20 atoms, 15 k-points, cell with vacuum) on 4 vCPUs (AMD EPYC), summing to 2.1 min.", "Our DFT code, r²SCAN+rVV10 single point, 5 runs (cell with vacuum): from 12 s (28 atoms, 15 k-points) to 38 s (56 atoms, 9 k-points) on 16 vCPUs (AMD EPYC), summing to 1.7 min.", "Our DFT code, r²SCAN+rVV10 single point with band energies, 3 runs (cell with vacuum): from 26 s (28 atoms, 15 k-points, bands at 26 k-points) to 58 s (56 atoms, 9 k-points, bands at 20 k-points) on 16 vCPUs (AMD EPYC), summing to 1.8 min.", "Our DFT code, r²SCAN+rVV10 single point with band energies, 2 runs (4 atoms, bands at 1 k-point): 5 s (108 k-points) and 6 s (64 k-points) on 4 vCPUs (AMD EPYC).", "Our DFT code, HSE06 single point, 4 runs: from 9 s (4 atoms, 108 k-points) to 77 min (40 atoms, 4 k-points, cell with vacuum) on 16 vCPUs (AMD EPYC), summing to 83 min.", "Together these used 25 vCPU-hours.", "These runs were for 3 cuts of its faces together."]}}